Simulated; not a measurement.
{"formula": "KAl3(SO4)2(OH)6", "space_group": "R-3m", "property": "relaxed structure and ground state", "method": {"name": "PBE", "program": "dft", "in_general": "The crystal is relaxed with density functional theory in a plane-wave PAW code, using PBE, a GGA functional, with spin. DFT starts from a learned potential's guess (PET-MAD or PET-OMat) where that lies near the starting structure, and from the starting structure too where the guess goes far. A few collinear magnetic orders are tried wherever a moment survives, and the relaxation keeps the starting symmetry unless such an order lowers it. All this is at 0 K, for perfectly ordered crystals, without zero-point energy, spin–orbit coupling, a Hubbard U or long-range dispersion forces."}, "structure": {"cell": {"a": 7.074, "c": 17.734}, "sites": [["K", "3a", 0, 0, 0], ["Al", "9d", 0.5, 0, 0.5], ["H", "18h", 0.1382, 0.8618, 0.5542], ["S", "6c", 0, 0, 0.301], ["O", "6c", 0, 0, 0.3839], ["O", "18h", 0.1152, 0.8848, 0.7281], ["O", "18h", 0.1261, 0.8739, 0.1402]], "relaxed_in": "PBE", "starting_structure": "a measured one from the Crystallography Open Database", "before_relaxation": {"space_group": "R-3m", "cell": {"a": 7.02, "c": 17.223}, "sites": [["K", "3a", 0, 0, 0], ["Al", "9d", 0.5, 0, 0.5], ["H", "18h", 0.1593, 0.8407, 0.5467], ["S", "6c", 0, 0, 0.3029], ["O", "6c", 0, 0, 0.3871], ["O", "18h", 0.1155, 0.8845, 0.7266], ["O", "18h", 0.1259, 0.8741, 0.1426]]}}, "values": {"volume_Å3_per_atom": 9.85, "density_g_per_cm3": 2.68, "formation_energy_eV_per_atom": -1.821, "band_gap_eV": 5.45, "least_direct_gap_eV": 5.93, "magnetic_order": "none"}, "measured": ["Measured at an unlisted temperature: a = 7.020 Å and c = 17.223 Å (Neues Jahrbuch für Mineralogie, Monatshefte, page 406, 1976; COD 9009284). The relaxed volume is 4.6% larger. In the measured cell, the relaxed fractional coordinates put every atom but H within 0.06 Å of its measured place, and every H within 0.29 Å. A measured place of H is often rough, above all where it was found with X-rays, which hardly see H and put it too near the atom that it is bonded to."], "notes_on_the_results": {"notes": ["Relaxed KAl₃(SO₄)₂(OH)₆: space group R-3m, 26 atoms in the primitive cell, 9.85 Å³ per atom, 2.68 g/cm³", "Neighbours: K has 12 O (6 at 2.89 and 6 at 2.93 Å) [distorted KO₁₂ icosahedron]. Al has 6 O (4 at 1.90 and 2 at 1.97 Å) [AlO₆ octahedron]. H has 1 O at 0.98 Å, and faces 1 O at 2.02 Å (O–H···O 177°). S has 4 O (1 at 1.47 and 3 at 1.50 Å). O1 has 1 S at 1.47 Å. O2 has 1 S at 1.50 Å, 1 Al at 1.97 Å (S–O–Al 129°) and 1 K at 2.89 Å. O3 has 1 H at 0.98 Å, 2 Al at 1.90 Å (Al–O–Al 137°) and 1 K at 2.93 Å. The shortest Al–Al distance is 3.54 Å and K–Al 3.59 Å.", "DFT ends in this structure both from the starting structure and from a learned potential's guess.", "Formation energy: −1.821 eV per atom, from bcc K (space group Im-3m), fcc Al (space group Fm-3m), H₂ molecules, orthorhombic S₈ (space group Fddd) and O₂ molecules.", "Magnetism: no moments survive from a start with parallel spins.", "Band gap (PBE): 5.45 eV, indirect, from the zone-boundary point k = (0.5, 0, 0.5) to Γ. The least direct gap is 5.93 eV, at Γ. Here k is in the reciprocal axes of the conventional cell."]}, "run_times": {"this_calculation": ["PBE single point, 3 runs (26 atoms): from 9 s (196 k-points) to 13 s (50 k-points, spin-polarised) on 4 vCPUs (AMD EPYC), summing to 35 s.", "PBE relaxation, 2 runs (26 atoms, 10 steps): 19 s (3×3×3 k-mesh) and 24 s (50 k-points) on 4 vCPUs (AMD EPYC).", "PBE single point with band energies, 2 runs (26 atoms, 50 k-points): 5 s (bands at 8 k-points) and 9 s (bands at 33 k-points) on 4 vCPUs (AMD EPYC).", "Together these used 6.1 vCPU-minutes."]}}